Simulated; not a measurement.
{"formula": "Co5Ga4Ge", "space_group": "P4/mmm", "property": "magnetocrystalline anisotropy and orbital moments", "method": {"name": "r²SCAN with spin–orbit coupling, in the projected form, by second variation, summed by tetrahedra", "program": "dft", "known_error": "On 20 ferromagnetic metals in our tests, given their measured structures and orders, it had the measured easy direction for 16 and the anisotropy constant within a factor of two for 10, but another order can reverse its sign. r²SCAN has no unique form for spins that can tilt. On 60 random magnets with small cells, in the DFT code but with smearing, older PAW data and coarser k-meshes, the spin–orbit part in its multicollinear form, which we trust less, differed from the projected form's by a median of 21%, and had the other sign for 6. In the projected form, second variation came within 10% of self-consistent runs for 56 of the 58 of those that had both."}, "notes": ["The anisotropy is for 0 K, and includes the dipolar energy. We haven't tested the orbital moments against measurements.", "The remaining notes are on the crystal's structure and ground state.", "r²SCAN puts the magnetic metals Cr, Fe and Co too low in energy beside many of their compounds, so one that has been made can seem unstable, most of all where that element is among its competing phases.", "r²SCAN can give a metal moments that are too large, or that the real one lacks, and can choose the wrong order."], "caution": "The crystal's structure or ground state is in some doubt; see the notes after the results.", "values": {"anisotropy_constant_MJ_per_m3": 0.054, "anisotropy_energy_meV_per_magnetic_atom": 0.0079, "easy_axis": "c", "direction_is_clear_of_the_k_point_error": true, "spin_magnetisation_T": 0.11, "orbital_moments_μB": {"spins along c": {"Co1": 0.026, "Co2": 0.027, "Co3": 0.028}, "spins along a": {"Co1": 0.031, "Co2": 0.028, "Co3": 0.033}}}, "structure": {"cell": {"a": 2.876, "c": 14.172}, "sites": [["Co", "1a", 0, 0, 0], ["Co", "2g", 0, 0, 0.1983], ["Co", "2g", 0, 0, 0.4014], ["Ga", "2h", 0.5, 0.5, 0.0991], ["Ga", "2h", 0.5, 0.5, 0.2974], ["Ge", "1d", 0.5, 0.5, 0.5]], "relaxed_in": "r²SCAN", "starting_structure": "a calculated one from the Alexandria database"}, "ground_state": {"method": "r²SCAN", "program": "dft", "energy_above_hull_meV_per_atom": 42, "magnetic_order": "ferrimagnetic", "kind_of_order_is_decided_in_this_method": false}, "notes_on_the_results": {"notes": ["In the calculated order, spins are parallel out to 2.79 Å, and opposed in all of the Co1–Co2 pairs at 2.81 Å and in none of the Co1–Co1 pairs at 2.88 Å. An element's sites are numbered as they come in the structure. The real crystal's pattern can be another.", "Spin–orbit coupling is added to the collinear state by second variation. In r²SCAN the spin moments within atomic spheres are Co1 0.76, Co2 −0.69, Co3 0.93 μB.", "The easy axis is c. Spins at right angles to it, along a, cost 0.0079 meV per magnetic atom more, so K = 0.054 MJ/m³, to within about 0.014 from the k-points and how they are summed.", "In meV per magnetic atom, the energy along a less that along c is made of +0.0137 from spin–orbit coupling in second variation with smearing, +0.0010 from removing the smearing and −0.0068 from the dipolar fields between the atoms (without a sample's shape). Half the change in each element's spin–orbit energy is Co +0.0055, Ga +0.0055, Ge +0.0013. That splits what two elements cause together equally between them, and would add up to the first part if second order were exact.", "Orbital moments are means over a site's atoms, projected on orthogonalised (Löwdin) atomic orbitals, in second variation, and positive where parallel to the atom's spin.", "The anisotropy field 2|K|/M would be 1.23 T and the hardness 2.37, but no field, magnetic hardness or energy product is given as a value where μ₀M is under 0.2 T.", "The dipolar part is summed over the spin density of the run without spin–orbit coupling. It leaves out each atom's field on itself, taking an atom to be all the points that lie nearest to it. With touching spheres as the atoms, it would be −0.0064 meV per magnetic atom, in place of −0.0068.", "In its projected form, r²SCAN sees the spin density only along the direction that is being tested, so a tilt of the spins away from that direction has no exchange field.", "The finest k-mesh has 4,056 points. The directions' energies are summed on it by tetrahedra, which have no smearing but converge more slowly with the k-mesh. The density, the spin and orbital moments and the elements' shares have a Gaussian smearing of 0.1 eV. The PAW data and the cutoff, of 561 eV, are the defaults of the DFT code.", "The remaining notes are on the crystal's structure and ground state.", "The magnetic order is undecided, since the lowest states are too close to rank with confidence."]}, "run_times": {"this_property": ["r²SCAN single point (10 atoms, 507 k-points, spin-polarised): 43 s on 4 vCPUs (Intel Xeon).", "NumPy and SciPy, dipolar sum over the spin density: 8 s on 4 vCPUs (Intel Xeon).", "r²SCAN single point with force-theorem magnetic anisotropy, continued from the converged state (10 atoms, 507 k-points, 4,056-point k-mesh for the non-self-consistent bands, spin-polarised): 8.9 min on 4 vCPUs (Intel Xeon).", "Together these used 39 vCPU-minutes."]}}